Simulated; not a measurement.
{"material": "amorphous Si₈₆C₁₄ at 2.312 g/cm³", "family": "covalent amorphous films", "design": {"base": "Si", "second": "C", "second_percent": 14, "third": null, "third_percent": 0, "fourth": null, "fourth_percent": 0, "packing": 97}, "nominal_atomic_percent": {"C": 14.0, "Si": 86.0}, "method": "One cell of this glass, which learned potentials quenched from the melt and DFT then relaxed. One cell's values scatter about the glass's. Springs hindered gas molecules from forming while it was hot, and where there is Si they also hinder any O from bonding to C or H. The density is an input. So fast a quench leaves far more dangling bonds than a real film has, and the composition may really crystallise or unmix. VASP then calculated the cells in r²SCAN+rVV10 at one k-point, without spin. A cell counts as relaxed if no force is over 0.15 eV/Å. A learned potential proposes how the ions follow a strain or a field, and directions in which it slides are pinned. That can leave one cell's modulus a fifth too high. The moduli are Voigt's averages, an upper bound. Neighbours are counted within 0.4 Å of the sum of their covalent radii but not across four-membered rings, and their means are over the atoms other than hydrogen. The mean bond length averages each kind of bond's median, and leaves out bonds to hydrogen. The formation energy is from the elements' crystals and molecules, whose runs had their own cutoff and k-meshes, with no correction. The electrons' responses are plain r²SCAN's. The spectrum is of independent electrons on a finer mesh, with the empty bands raised by HSE06's shift. The index is at 633 nm, from ε∞ in a finite field, with that spectrum's dispersion. A defect's absorption can pull a cell's index below √ε∞.", "check_against_measurements": {"summary": "Against measurements on deposited films, at their measured densities, this method's mean error, and its root-mean-square error in a change, were: Young's modulus 15% high and 31% (9 cases, and 4 with no value); index 31% high and 76% (10 cases, and 7 with no value); dielectric constant κ 4% low and 23% (13 cases, and 1 with no value). Over amorphous materials of all sorts, they were 1% high and 2% for 50 bond lengths, and 1% high and 13% for 53 coordination numbers. The index did no better than predicting no change. No formation energy or thermal conductivity was compared.", "properties": {"Young's modulus": {"bar": "missed, with an error in a change of 31%, against a bar of 22% and 143% for predicting no change", "least_change_taken_as_resolved": "37%"}, "dielectric constant κ": {"bar": "missed, with an error in a change of 23%, against a bar of 15% and 40% for predicting no change", "least_change_taken_as_resolved": "27%"}, "mean bond length": {"bar": "missed, with an error in a change of 2.7% among films, against a bar of 2% and 22% for predicting no change", "least_change_taken_as_resolved": "4%"}, "mean coordination number": {"bar": "missed, with an error in a change of 13% (15% among films), against a bar of 10% and 69% for predicting no change", "least_change_taken_as_resolved": "17%"}}, "failed": {"refractive index": "an error in a change of 76%, against a bar of 3.5% and 18% for predicting no change"}}, "atoms_in_the_cell": {"C": 14, "Si": 86}, "density_g_per_cm3": 2.312, "youngs_modulus_gpa": 127.438, "mean_coordination": 3.96, "mean_bond_length_angstrom": 2.26, "formation_energy_ev_per_atom": 0.273, "pressure_gpa": -3.254, "bulk_modulus_gpa": 74.721, "shear_modulus_gpa": 52.411, "hse06_gap_between_levels_at_gamma_ev": 0.444, "failures": ["It gave no response to a field. Its gap in r²SCAN is under 0.25 eV, which is too narrow for a finite field."], "structure_from_the_learned_potential": {"cubic_cell_side_angstrom": 12.288, "positions_angstrom": {"C": [[10.879, 1.144, 8.572], [10.77, 4.281, 8.176], [9.983, 2.23, 5.812], [4.835, 4.935, 4.171], [1.809, 5.871, 4.502], [11.057, 5.386, 5.196], [2.318, 8.328, 8.288], [11.248, 2.67, 11.069], [3.278, 5.473, 9.255], [0.541, 3.301, 5.819], [3.323, 3.929, 6.709], [3.986, 6.709, 6.632], [0.94, 5.749, 7.413], [1.241, 2.997, 8.864]], "Si": [[6.178, 6.121, 3.486], [11.235, 4.443, 3.504], [9.59, 1.874, 11.578], [11.765, 5.884, 8.664], [0.353, 5.665, 10.863], [1.158, 11.335, 2.451], [11.246, 0.255, 3.027], [2.867, 10.754, 10.613], [2.779, 1.143, 4.741], [6.404, 7.481, 9.86], [2.539, 6.529, 7.93], [0.435, 8.729, 5.66], [5.532, 2.635, 9.378], [1.359, 2.541, 0.819], [10.017, 10.197, 9.832], [5.805, 11.286, 9.09], [2.686, 9.251, 4.895], [10.34, 11.455, 5.057], [10.401, 2.269, 3.944], [6.105, 9.891, 2.324], [0.205, 9.126, 2.611], [4.414, 4.403, 8.261], [1.526, 3.941, 7.229], [4.473, 0.975, 8.172], [3.467, 5.435, 5.361], [6.415, 1.644, 3.995], [8.315, 2.604, 3.017], [6.896, 8.393, 4.021], [10.899, 8.27, 8.508], [9.772, 10.325, 12.203], [9.064, 7.822, 6.954], [4.179, 6.669, 10.416], [5.466, 10.828, 11.459], [8.529, 3.334, 0.845], [5.708, 5.871, 7.081], [11.61, 12.058, 9.703], [7.702, 6.417, 8.245], [0.749, 9.289, 7.878], [6.028, 6.151, 1.111], [5.082, 2.46, 11.749], [7.908, 4.664, 4.266], [10.913, 9.336, 4.322], [6.25, 3.843, 0.947], [7.457, 7.577, 12.135], [11.332, 8.631, 0.599], [8.303, 11.495, 6.287], [7.415, 9.87, 0.347], [4.734, 0.332, 0.568], [11.615, 2.809, 9.195], [9.105, 1.125, 9.322], [2.568, 2.616, 2.919], [2.058, 4.294, 10.065], [2.658, 8.5, 10.14], [4.89, 3.414, 3.005], [8.919, 4.45, 8.49], [11.035, 3.808, 6.286], [2.678, 11.41, 0.573], [11.84, 4.005, 12.273], [5.298, 12.023, 2.872], [1.155, 4.113, 4.1], [9.177, 7.906, 3.443], [0.958, 1.49, 6.11], [0.402, 6.339, 5.703], [4.139, 9.528, 0.907], [2.047, 1.293, 8.242], [3.124, 11.351, 3.833], [7.296, 9.309, 6.226], [7.629, 2.587, 8.245], [12.183, 1.095, 11.71], [10.47, 0.134, 0.742], [9.434, 6.276, 5.119], [0.964, 7.753, 11.712], [8.24, 11.353, 8.713], [10.197, 4.909, 1.41], [1.356, 11.383, 8.916], [2.685, 7.591, 1.099], [5.743, 9.186, 8.066], [4.317, 2.38, 6.152], [3.084, 3.621, 11.993], [11.037, 0.863, 6.658], [1.993, 7.496, 3.382], [3.893, 5.819, 0.279], [3.737, 8.548, 6.954], [9.557, 7.158, 1.13], [5.986, 4.144, 5.492], [8.07, 1.643, 6.047]]}}, "structure_relaxed_by_dft": {"cubic_cell_side_angstrom": 12.288, "positions_angstrom": {"C": [[10.892, 1.142, 8.576], [10.756, 4.297, 8.185], [9.999, 2.208, 5.814], [4.821, 4.913, 4.149], [1.814, 5.879, 4.507], [11.078, 5.397, 5.199], [2.336, 8.342, 8.29], [11.245, 2.686, 11.071], [3.303, 5.487, 9.277], [0.544, 3.306, 5.817], [3.324, 3.934, 6.725], [4.009, 6.714, 6.635], [0.948, 5.755, 7.436], [1.246, 3.012, 8.877]], "Si": [[6.185, 6.094, 3.483], [11.247, 4.437, 3.493], [9.58, 1.867, 11.567], [11.77, 5.903, 8.674], [0.355, 5.673, 10.873], [1.134, 11.301, 2.466], [11.232, 0.232, 3.029], [2.918, 10.771, 10.601], [2.766, 1.12, 4.732], [6.389, 7.493, 9.882], [2.549, 6.537, 7.947], [0.442, 8.75, 5.703], [5.513, 2.653, 9.369], [1.343, 2.551, 0.84], [10.009, 10.203, 9.876], [5.85, 11.337, 9.097], [2.692, 9.249, 4.9], [10.342, 11.439, 5.068], [10.429, 2.259, 3.937], [6.078, 9.871, 2.321], [0.186, 9.08, 2.626], [4.429, 4.432, 8.255], [1.522, 3.951, 7.233], [4.448, 0.978, 8.184], [3.472, 5.445, 5.356], [6.437, 1.647, 3.938], [8.355, 2.619, 3.003], [6.857, 8.375, 4.018], [10.91, 8.292, 8.537], [9.755, 10.298, 12.245], [9.091, 7.855, 6.945], [4.171, 6.694, 10.452], [5.412, 10.858, 11.422], [8.53, 3.35, 0.822], [5.725, 5.866, 7.049], [11.62, 12.056, 9.733], [7.688, 6.468, 8.234], [0.759, 9.303, 7.911], [6.038, 6.114, 1.108], [5.082, 2.442, 11.738], [7.904, 4.644, 4.297], [10.914, 9.314, 4.349], [6.249, 3.803, 0.937], [7.429, 7.587, 12.154], [11.349, 8.626, 0.585], [8.315, 11.476, 6.297], [7.377, 9.893, 0.332], [4.708, 0.323, 0.569], [11.623, 2.81, 9.202], [9.105, 1.141, 9.301], [2.565, 2.609, 2.918], [2.072, 4.304, 10.084], [2.661, 8.53, 10.151], [4.877, 3.388, 2.98], [8.895, 4.456, 8.308], [11.039, 3.807, 6.264], [2.646, 11.39, 0.573], [11.836, 4.016, 12.27], [5.312, 12.022, 2.871], [1.157, 4.121, 4.101], [9.153, 7.903, 3.432], [0.964, 1.483, 6.103], [0.425, 6.355, 5.724], [4.129, 9.502, 0.906], [2.029, 1.293, 8.232], [3.123, 11.335, 3.833], [7.281, 9.317, 6.214], [7.594, 2.553, 8.187], [12.15, 1.087, 11.722], [10.47, 0.115, 0.739], [9.457, 6.288, 5.121], [0.985, 7.76, 11.704], [8.27, 11.348, 8.713], [10.209, 4.929, 1.41], [1.363, 11.398, 8.944], [2.675, 7.573, 1.12], [5.746, 9.233, 8.068], [4.291, 2.375, 6.173], [3.097, 3.626, 12.012], [11.067, 0.838, 6.664], [1.992, 7.504, 3.379], [3.881, 5.812, 0.312], [3.752, 8.557, 6.951], [9.55, 7.169, 1.107], [5.964, 4.112, 5.499], [8.064, 1.593, 6.0]]}}, "run_times": ["melt and quenches on learned NEPs in LAMMPS, and an anneal on PET-MAD-S 1.6, 6 runs (100 atoms): 3,881 to 4,265 s each on 4 vCPUs (AMD EPYC).", "r²SCAN+rVV10 relaxation in VASP, 6 runs (100 atoms): 253 to 948 s each on 16 vCPUs (AMD EPYC, Intel Xeon).", "a step, with no result, 4 runs: 47 to 83 s each on 16 vCPUs (AMD EPYC, Intel Xeon).", "r²SCAN+rVV10 elastic constants in VASP, 6 runs (100 atoms): 737 to 1,546 s each on 16 vCPUs (AMD EPYC, Intel Xeon).", "HSE06 levels in VASP, 4 runs (100 atoms): 106 to 173 s each on 16 vCPUs (AMD EPYC, Intel Xeon).", "r²SCAN optical spectrum in VASP, 4 runs (100 atoms): 480 to 659 s each on 16 vCPUs (AMD EPYC)."]}